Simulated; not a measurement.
{"formula": "Rb4Y3PuO8", "space_group": "R-3m", "property": "orbital make-up of the electronic states", "method": {"name": "r²SCAN+U (U = 1 eV on Pu), with Löwdin's projections of the states", "program": "dft", "known_error": "We haven't tested it with a U on an f shell, and without a U another choice of orbitals often changes a share by 10 to 60% of itself, and typically moves a centre by 0.1 eV, or by 0.3 for an early metal's d and 0.7 for a metal's p."}, "notes": ["The DFT code projects the states on free atoms' orbitals, made orthogonal by Löwdin's method, and our own script averages over energy, so counts and shares are approximate.", "A shell's centre is the mean energy of the middle 80% of its filled states, over all its element's atoms, and its marks are the means around their 10% and 90% points. Its count includes its share of the bonds, so a formally empty shell has one too.", "What a shell has below the lowest energy that is counted, as in the 2s bands of N, O and F, is left out, so its count can be short.", "Energies are from the valence-band top, and states are counted down to −12 eV, or −17 for Rb 4p. A shell may have gaps between its marks, so its centre is a mean and needn't be a level. Weight in a distant band can pull a mark far out, and the centre too.", "The U lowers the filled states of the shell that it acts on and raises the empty ones, so these figures depend on its size.", "In reality the 5f states of Pu are much changed by spin–orbit coupling and by correlation, which are left out, so their figures are only a rough guide.", "The shares of the highest filled and the lowest empty state are means over any states that are degenerate with them. Those within 0.3 eV can differ, since a flatter band nearby can outweigh that state.", "The d shells of Y and Pu are wide enough to take in part of the neighbours' states, so their weight in the filled states can be too high.", "These states are calculated without spin–orbit coupling, which would split Rb 4p.", "The remaining notes are on the crystal's structure and ground state.", "With spin–orbit coupling a gap in r²SCAN+U is usually too narrow, so it needn't be nearer the real one than the gap without.", "r²SCAN+U can choose the wrong magnetic order, or give one to a crystal that really has none."], "caution": "Some of these results are doubtful; see the notes after them.", "values": {"filled_shells": {"Rb 4p": {"electrons_per_atom": 5.9, "centre_eV": -12.67, "lower_mark_eV": -13.4, "upper_mark_eV": -12.2}, "Y 4d": {"electrons_per_atom": 1.2, "centre_eV": -4.19, "lower_mark_eV": -4.9, "upper_mark_eV": -3.3}, "Pu 6d": {"electrons_per_atom": 1.2, "centre_eV": -4.33, "lower_mark_eV": -4.9, "upper_mark_eV": -3.5}, "Pu 5f": {"electrons_per_atom": 5.3, "centre_eV": -0.64, "lower_mark_eV": -3.0, "upper_mark_eV": -0.1}, "O 2p": {"electrons_per_atom": 5.0, "centre_eV": -3.75, "lower_mark_eV": -4.7, "upper_mark_eV": -3.0}}, "shares_within_0.3_eV_of_the_valence_band_top_percent": {"Pu 5f": 92, "O 2p": 5, "Y 4d": 1, "the rest": 1}, "shares_within_0.3_eV_of_the_conduction_band_bottom_percent": {"Pu 6d": 26, "Y 4d": 26, "O 2p": 5, "Pu 5f": 2, "the rest": 42}, "shares_of_the_highest_filled_state_percent": {"Pu 5f": 87, "O 2p": 11, "the rest": 1}, "shares_of_the_lowest_empty_state_percent": {"Pu 6d": 35, "Y 4d": 19, "O 2p": 5, "the rest": 41}, "other_spins_edge_below_the_valence_band_top_eV": 2.72, "other_spins_edge_above_the_conduction_band_bottom_eV": 0.22, "top_and_bottom_have_opposite_spins": false}, "structure": {"cell": {"a": 7.041, "c": 19.526}, "sites": [["Rb", "3a", 0, 0, 0], ["Rb", "9e", 0.5, 0, 0], ["Y", "9d", 0.5, 0, 0.5], ["Pu", "3b", 0, 0, 0.5], ["O", "6c", 0, 0, 0.2255], ["O", "18h", 0.1625, 0.8375, 0.1077]], "relaxed_in": "r²SCAN+U (U = 1 eV on Pu)", "starting_structure": "a calculated one from the Alexandria database"}, "ground_state": {"method": "r²SCAN+U", "program": "dft", "energy_above_hull_meV_per_atom": 0, "magnetic_order": "ferromagnetic", "kind_of_order_is_decided_in_this_method": false}, "notes_on_the_results": {"notes": ["The highest energy at which Rb 4p holds most of the states is −12.08 eV, and the next band begins 6.70 eV above that.", "The rest of the states lies in shells that aren't named, such as most elements' outer s, or in no orbital, as between the atoms. At the conduction-band bottom it is so large that the named shells are a poor description. Most metals' empty p shells aren't projected on, so their neighbours' counts and shares take in part of that weight.", "The remaining notes are on the crystal's structure and ground state.", "The ground state's moments on plutonium are the spins alone, without the orbital moments that spin–orbit coupling brings. The real moments on plutonium, and their order, may be quite different, or they may vanish.", "The magnetic order is undecided, since the lowest states are too close to rank with confidence. The spins lie 7.0 Å or more apart and hardly couple, so they would be paramagnetic at all but the lowest temperatures.", "The gap depends on the order: in r²SCAN+U and on the same k-points, another state, with opposed spins and no net moment, has a gap that is 0.12 eV wider.", "The electrons with a U may settle in several states, and this is the lowest that a search found in this cell."]}, "run_times": {"this_property": ["r²SCAN+U single point with density of states (16 atoms, 100 k-points, 1,089-point k-mesh for the density of states, spin-polarised): 2.8 min on 16 vCPUs (Intel Xeon)."]}}